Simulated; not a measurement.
{"formula": "TaCoRu", "space_group": "P6_3/mmc", "property": "electron–phonon coupling and superconductivity", "method": {"name": "An attempt at harmonic phonons and their coupling to the electrons by linear response in r²SCAN, without spin–orbit coupling, and then at the isotropic Eliashberg equations, with an assumed μ* of 0.13, the conventional value (arXiv:cond-mat/9604124), which we take at the phonons' root mean square energy", "program": "dft", "known_error": "In our tests on 39 superconductors it gave 0.3 to 5.5 times the measured transition temperature, and typically 1.3 times, on 20 its λ was typically 1.5 times the value inferred from experiment, and a few metals that hardly superconduct, or don't, got transitions of up to 12 K."}, "notes": ["The DFT code relaxed the crystal again in r²SCAN, where its volume is the same. Linear response gave its harmonic phonons and their coupling to the electrons, on a mesh that stands for a supercell 13 Å wide. The electrons' smearing of 0.4 eV, with which the phonons were calculated, can hide a weak charge-density wave. For the sums over the Fermi surface, the phonons and their coupling were interpolated onto a much denser mesh.", "The remaining notes are on the crystal's structure and ground state.", "r²SCAN puts the magnetic metals Cr, Fe and Co too low in energy beside many of their compounds, so one that has been made can seem unstable, most of all where that element is among its competing phases."], "caution": "Some of these results are doubtful; see the notes after them.", "values": {"electron_phonon_coupling_lambda": null, "superconducting_temperature_K": null}, "structure": {"cell": {"a": 4.226, "c": 5.279}, "sites": [["Ta", "2c", "1/3", "2/3", 0.25], ["Co", "2d", "1/3", "2/3", 0.75], ["Ru", "2a", 0, 0, 0]], "relaxed_in": "r²SCAN", "starting_structure": "a calculated one from the Alexandria database"}, "ground_state": {"method": "r²SCAN", "program": "dft", "energy_above_hull_meV_per_atom": 55, "magnetic_order": "antiferromagnetic", "kind_of_order_is_decided_in_this_method": false}, "notes_on_the_results": {"notes": ["No value is given. The ground state has moments, which a run in PBEsol didn't keep, and this calculation is of the crystal without them.", "The run's numbers follow all the same. They may be far off.", "Coupling: λ = 0.42, with 0.75 states per eV per atom at r²SCAN's Fermi level. The density of states is averaged over much less than 0.1 eV, and a mean over that range differs from it. The phonons that couple have a logarithmic mean of 17.6 meV and a root mean square of 21.5 meV, so λ⟨ω²⟩ = 194 meV². That product goes inversely as the mass of the atoms that move, so it weighs light atoms most, and compares the strength of scattering only between crystals of like masses. The highest phonon is 34.9 meV.", "Phonons under 18.6 meV give half of λ. By wavevector, the 30% of the zone that couples most strongly gives half. The three lowest of the 18 branches give 24%. By the atoms that move, Ta gives 0.18, Co gives 0.11 and Ru gives 0.13.", "Transition: the isotropic Eliashberg equations give 0.45 K with an assumed repulsion of μ* = 0.13 at the phonons' root mean square energy, 0.99 K with 0.10 and 0.16 K with 0.16. McMillan's formula gives 0.53 K, and Allen and Dynes's 0.54 K.", "The anisotropic equations, which let the gap vary over the Fermi surface as it can in a clean crystal, and follow the density of states away from the Fermi level, give 0.63 K. At a quarter of that temperature, the middle 90% of the states at the Fermi level have gaps of 0.064 to 0.117 meV, a spread of 57% of their mean. With a transition under 1 K, that spread is unsure, and isn't among the values.", "The coupling makes the electrons 1 + λ = 1.42 times as heavy, and with that their heat capacity over the temperature is γ = 7.57 mJ/(mol K²) per formula unit. The bands alone give a plasma energy of E = 4.1 eV and a Fermi speed of v = 0.34 × 10⁶ m/s, in the mean over directions. Without defects, the London penetration depth is then ħc√(1 + λ)/E = 58 nm. Mitrović's fit gives a superconducting gap of Δ = 0.0687 meV for the isotropic transition, and so a coherence length of ħv/(πΔ(1 + λ)) = 727 nm.", "With an eighth of the points on the mesh for the Fermi surface, λ comes out within 1%, and the transition within 0.1 K. The density of states on the mesh for the Fermi surface is 9% above the converged one, so λ is probably about as much too high. The figure that is given for the states at the Fermi level is the converged one, and not the mesh's. There were 2 runs, in which the phonons' mesh, the k-points and the Fermi surface's mesh stood for supercells of the following widths. At 13, 38 and 84 Å, the Fermi surface wasn't well resolved, and λ was 0.42. The run at 13, 38 and 110 Å gave this result. The phonons' own mesh wasn't refined. The phonons were calculated directly at none of the wavevectors that would double the primitive cell, so an instability there could be missed.", "The Fermi level lies on a narrow peak, where the density of states is 30% above its mean over about 0.2 eV either way. The smeared phonons don't feel that peak, and scattering would wash it out, so λ may be too high. Spin–orbit coupling is left out, which may matter with Ta.", "The remaining notes are on the crystal's structure and ground state.", "The magnetic order is undecided, since the lowest states are too close to rank with confidence. DFT often gives a metal weak moments that the real one lacks, so this one's may not be real."]}, "run_times": {"this_property": ["r²SCAN single point, 2 runs (6 atoms): 8 s (180 k-points) and 19 s (1,440 k-points) on 4 vCPUs (Intel Xeon).", "r²SCAN relaxation (6 atoms, 567 k-points, 4 steps): 12 s on 4 vCPUs (Intel Xeon).", "r²SCAN DFPT electron–phonon coupling with its ground state, Boltzmann resistivity and Eliashberg equations, 2 runs (6 atoms, 9×9×9 k-mesh, 3×3×3 q-mesh): 8.3 min (20×20×20 fine k- and q-mesh) and 11 min (26×26×26 fine k- and q-mesh) on 60 vCPUs (Intel Xeon).", "Together these used 19 vCPU-hours."]}}